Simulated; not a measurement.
{"formula": "Mg2Pd8Sb", "space_group": "C2/m", "property": "Bader charges", "method": {"name": "r²SCAN, with Bader's analysis of the density", "program": "our DFT code", "known_error": "In our tests on over 100 crystals, our DFT code's and VASP's mean charges of an element differed by 0.01 e in the median, and by about 0.3 e at most, in perchlorates, where our DFT code's match a calculation with all the electrons."}, "notes": ["Sites are numbered by element in the order of the structure's list, and are given only where an element's atoms differ by 0.05 e or more.", "A Bader charge is not an oxidation state: in a salt it's usually smaller, and in an alloy it also counts how the atoms share the space.", "Our own script averages the atoms' charges, and gives any maximum of the density on a bond between two like atoms of a non-metal or metalloid to those atoms.", "Electrons between the atoms, as in an electride, count as an atom's unless the density has a maximum there.", "The values leave out spin–orbit coupling."], "structure": {"cell": {"a": 14.161, "b": 4.13, "c": 6.075, "beta": 104.04}, "sites": [["Mg", "4i", 0.281, 0, 0.3459], ["Pd", "4i", 0.0942, 0, 0.4554], ["Pd", "4i", 0.1764, 0, 0.9158], ["Pd", "4i", 0.3492, 0, 0.7963], ["Pd", "4i", 0.4603, 0, 0.2656], ["Sb", "2a", 0, 0, 0]], "relaxed_in": "r²SCAN", "starting_structure": "a calculated one from the Alexandria database"}, "values": {"mean_charges_e": {"Mg": 1.6, "Pd": -0.48, "Sb": 0.64}, "charges_of_unlike_sites_e": {"Pd1": -0.5, "Pd2": -0.52, "Pd3": -0.6, "Pd4": -0.3}, "mean_basin_volumes_Å3": {"Mg": 5.5, "Pd": 18.1, "Sb": 16.9}}, "ground_state": {"method": "r²SCAN", "program": "our DFT code", "energy_above_hull_meV_per_atom": 25, "magnetic_order": "none"}, "run_times": {"this_property": ["Our DFT code, r²SCAN single point with Bader charges (11 atoms, 576 k-points): 20 s on 16 vCPUs (AMD EPYC)."]}}